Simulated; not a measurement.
{"material": "amorphous B₅₆N₄₄ at 2.359 g/cm³", "family": "covalent amorphous films", "design": {"base": "B", "second": "N", "second_percent": 44, "third": null, "third_percent": 0, "fourth": null, "fourth_percent": 0, "packing": 68}, "nominal_atomic_percent": {"B": 56.0, "N": 44.0}, "method": "One cell of this glass, which learned potentials quenched from the melt and DFT then relaxed. One cell's values scatter about the glass's. Springs hindered gas molecules from forming while it was hot, and where there is Si they also hinder any O from bonding to C or H. The density is an input. So fast a quench leaves far more dangling bonds than a real film has, and the composition may really crystallise or unmix. VASP then calculated the cells in r²SCAN+rVV10 at one k-point, without spin. A learned potential proposes how the ions follow a strain or a field, and directions in which it slides are pinned. That can leave one cell's modulus a fifth too high. The moduli are Voigt's averages, an upper bound. Neighbours are counted within 0.4 Å of the sum of their covalent radii but not across four-membered rings, and their means are over the atoms other than hydrogen. The mean bond length averages each kind of bond's median, and leaves out bonds to hydrogen. The formation energy is from the elements' crystals and molecules, with no correction. The electrons' responses are plain r²SCAN's. The spectrum is of independent electrons on a finer mesh, with the empty bands raised by HSE06's shift. The index is at 633 nm, from ε∞ in a finite field, with that spectrum's dispersion.", "check_against_measurements": {"summary": "Against measurements on deposited films, at their measured densities, this method's mean error, and its root-mean-square error in a change, were: Young's modulus 15% high and 31% (9 cases, and 4 with no value); index 31% high and 76% (10 cases, and 7 with no value); dielectric constant κ 4% low and 23% (13 cases, and 1 with no value). Over amorphous materials of all sorts, they were 1% high and 2% for 50 bond lengths, and 1% high and 13% for 53 coordination numbers. The index did no better than predicting no change. No formation energy or thermal conductivity was compared.", "properties": {"Young's modulus": {"bar": "missed, with an error in a change of 31%, against a bar of 22% and 143% for predicting no change", "least_change_taken_as_resolved": "37%"}, "dielectric constant κ": {"bar": "missed, with an error in a change of 23%, against a bar of 15% and 40% for predicting no change", "least_change_taken_as_resolved": "27%"}, "mean bond length": {"bar": "missed, with an error in a change of 2.7% among films, against a bar of 2% and 22% for predicting no change", "least_change_taken_as_resolved": "4%"}, "mean coordination number": {"bar": "missed, with an error in a change of 13% (15% among films), against a bar of 10% and 69% for predicting no change", "least_change_taken_as_resolved": "17%"}}, "failed": {"refractive index": "an error in a change of 76%, against a bar of 3.5% and 18% for predicting no change"}}, "atoms_in_the_cell": {"B": 56, "N": 44}, "density_g_per_cm3": 2.359, "youngs_modulus_gpa": 252.286, "mean_coordination": 3.26, "mean_bond_length_angstrom": 1.505, "formation_energy_ev_per_atom": -0.743, "pressure_gpa": 0.07, "bulk_modulus_gpa": 180.344, "shear_modulus_gpa": 99.572, "failures": [], "structure_from_the_learned_potential": {"cubic_cell_side_angstrom": 9.51, "positions_angstrom": {"B": [[5.137, 1.109, 2.094], [7.123, 2.061, 0.967], [6.978, 9.125, 1.316], [1.854, 0.788, 1.073], [3.281, 5.781, 8.589], [9.159, 8.153, 0.71], [1.323, 1.755, 4.149], [5.031, 8.423, 5.947], [8.75, 2.972, 8.894], [6.066, 6.506, 4.891], [7.676, 4.647, 4.853], [0.054, 3.485, 6.334], [2.81, 6.799, 3.38], [0.177, 9.118, 5.207], [4.324, 5.385, 6.489], [8.606, 6.899, 5.12], [8.997, 6.488, 1.842], [1.618, 7.179, 4.665], [5.687, 0.988, 4.116], [3.201, 4.787, 1.488], [4.674, 5.59, 4.846], [1.089, 3.122, 3.168], [7.681, 4.626, 0.907], [2.417, 3.068, 7.153], [3.458, 2.396, 0.817], [0.768, 8.772, 2.592], [6.554, 7.016, 1.223], [8.28, 0.341, 8.762], [0.315, 4.339, 1.057], [5.32, 8.25, 3.1], [2.627, 8.821, 6.345], [0.409, 4.994, 4.571], [1.191, 8.731, 8.405], [3.092, 0.824, 8.202], [2.206, 4.161, 5.11], [5.781, 0.251, 7.77], [7.2, 8.801, 4.855], [2.068, 8.567, 3.695], [8.354, 1.255, 4.051], [4.528, 5.819, 3.214], [3.969, 3.675, 7.084], [4.21, 7.01, 1.072], [1.573, 6.662, 0.571], [9.302, 1.893, 1.704], [0.645, 1.458, 7.667], [6.137, 2.953, 5.243], [2.057, 5.412, 2.609], [7.338, 3.138, 2.963], [3.789, 4.213, 5.403], [7.482, 2.014, 7.206], [3.094, 4.174, 8.531], [3.353, 0.083, 4.171], [5.259, 3.616, 1.854], [3.722, 2.503, 4.754], [5.136, 7.272, 8.234], [5.047, 2.477, 7.323]], "N": [[7.089, 0.635, 4.423], [5.1, 2.09, 4.716], [1.492, 4.433, 3.752], [2.024, 1.791, 7.62], [0.837, 7.737, 9.437], [4.244, 6.264, 7.668], [3.069, 3.706, 0.368], [8.476, 8.309, 5.262], [7.18, 0.784, 7.83], [6.516, 8.108, 2.2], [5.934, 7.989, 4.77], [6.413, 2.802, 6.666], [0.762, 5.706, 1.508], [3.029, 6.387, 0.439], [0.135, 0.942, 4.64], [9.274, 7.846, 2.162], [0.161, 0.216, 8.153], [4.233, 7.217, 2.619], [5.549, 8.337, 7.379], [1.5, 8.483, 5.384], [8.006, 8.854, 0.305], [8.411, 1.848, 0.263], [0.403, 6.375, 4.776], [4.777, 0.172, 3.222], [1.458, 3.668, 6.239], [2.741, 1.505, 4.446], [8.937, 4.159, 5.28], [0.74, 0.638, 1.817], [2.91, 1.08, 0.322], [3.817, 8.981, 5.557], [4.572, 4.799, 2.132], [8.767, 4.28, 9.489], [8.309, 2.117, 2.896], [2.514, 8.928, 7.777], [4.495, 2.365, 1.783], [5.399, 7.104, 0.254], [7.647, 6.008, 1.392], [6.777, 3.487, 1.509], [6.809, 3.687, 4.209], [4.658, 1.177, 7.848], [0.626, 3.167, 1.792], [6.349, 0.921, 1.34], [8.991, 2.569, 7.434], [7.433, 6.035, 4.988]]}}, "structure_relaxed_by_dft": {"cubic_cell_side_angstrom": 9.51, "positions_angstrom": {"B": [[5.059, 1.074, 2.058], [7.012, 2.076, 0.916], [6.947, 9.139, 1.316], [1.809, 0.774, 1.041], [3.306, 5.834, 8.537], [9.102, 8.182, 0.72], [1.355, 1.753, 4.14], [5.017, 8.502, 6.126], [8.715, 3.007, 8.949], [6.14, 6.6, 5.076], [7.68, 4.689, 4.878], [0.066, 3.504, 6.316], [2.732, 6.862, 3.301], [0.241, 9.115, 5.177], [4.411, 5.243, 6.552], [8.664, 6.924, 5.154], [8.975, 6.47, 1.93], [1.703, 7.117, 4.664], [5.726, 0.905, 4.103], [3.165, 4.648, 1.559], [4.8, 5.557, 4.846], [1.143, 3.102, 3.125], [7.724, 4.443, 1.372], [2.425, 3.042, 7.072], [3.428, 2.357, 0.787], [0.729, 8.793, 2.632], [6.565, 6.896, 1.257], [8.263, 0.452, 8.854], [0.31, 4.3, 1.072], [5.186, 8.243, 2.801], [2.632, 8.834, 6.345], [0.401, 4.998, 4.55], [1.132, 8.764, 8.403], [3.06, 0.842, 8.209], [2.22, 4.192, 5.04], [5.754, 0.32, 7.904], [7.256, 8.825, 5.05], [2.055, 8.553, 3.692], [8.359, 1.255, 4.001], [4.5, 5.744, 3.189], [3.951, 3.65, 7.026], [4.175, 6.915, 0.998], [1.524, 6.706, 0.55], [9.327, 1.89, 1.707], [0.613, 1.499, 7.665], [6.203, 2.941, 5.125], [2.003, 5.452, 2.544], [7.68, 3.422, 2.888], [3.81, 4.255, 5.34], [7.459, 2.038, 7.194], [3.105, 4.197, 8.522], [3.375, 0.079, 4.165], [5.22, 3.536, 1.784], [3.796, 2.52, 4.697], [5.208, 7.235, 8.307], [5.032, 2.476, 7.262]], "N": [[7.126, 0.593, 4.427], [5.168, 2.083, 4.57], [1.476, 4.441, 3.718], [1.993, 1.821, 7.615], [0.759, 7.755, 9.418], [4.354, 6.215, 7.65], [3.081, 3.698, 0.339], [8.56, 8.324, 5.342], [7.149, 0.847, 7.885], [6.429, 8.085, 2.138], [6.052, 8.019, 5.198], [6.399, 2.773, 6.577], [0.748, 5.697, 1.517], [2.966, 6.579, 0.274], [0.164, 0.948, 4.621], [9.258, 7.86, 2.172], [0.131, 0.282, 8.194], [4.194, 7.136, 2.571], [5.451, 8.421, 7.593], [1.554, 8.451, 5.346], [7.959, 8.883, 0.321], [8.361, 1.848, 0.284], [0.431, 6.373, 4.761], [4.743, 0.106, 3.213], [1.485, 3.675, 6.172], [2.784, 1.524, 4.409], [8.944, 4.182, 5.283], [0.72, 0.59, 1.803], [2.87, 1.061, 0.291], [3.84, 9.042, 5.604], [4.493, 4.706, 2.166], [8.784, 4.259, 0.052], [8.34, 2.124, 2.859], [2.459, 8.952, 7.758], [4.39, 2.302, 1.806], [5.43, 6.92, 0.275], [7.653, 5.971, 1.54], [6.544, 3.431, 1.214], [6.864, 3.762, 4.15], [4.633, 1.232, 7.902], [0.769, 3.096, 1.733], [6.281, 0.904, 1.337], [8.985, 2.605, 7.424], [7.479, 6.08, 5.031]]}}, "run_times": ["melt and quenches on learned NEPs in LAMMPS, and an anneal on PET-MAD-S 1.6, 6 runs (100 atoms): 3,018 to 5,863 s each on 4 vCPUs (AMD EPYC, Intel Xeon).", "r²SCAN+rVV10 relaxation in VASP, 6 runs (100 atoms): 326 to 1,897 s each on 16 vCPUs (AMD EPYC, Intel Xeon).", "r²SCAN response to a field in VASP, 4 runs (100 atoms): 648 to 1,225 s each on 16 vCPUs (AMD EPYC).", "r²SCAN+rVV10 force constants in VASP, 4 runs (100 atoms): 297 to 523 s each on 16 vCPUs (AMD EPYC, Intel Xeon).", "r²SCAN+rVV10 elastic constants in VASP, 5 runs (100 atoms): 620 to 875 s each on 16 vCPUs (AMD EPYC).", "HSE06 levels in VASP, 4 runs (100 atoms): 44 to 73 s each on 16 vCPUs (AMD EPYC).", "r²SCAN optical spectrum in VASP, 4 runs (100 atoms): 147 to 400 s each on 16 vCPUs (AMD EPYC).", "r²SCAN response to a field in VASP (again, by damped steps, as the Born charges had missed their sum rule) (100 atoms): 1,436 s on 16 vCPUs (AMD EPYC)."]}